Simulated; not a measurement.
{"formula": "GeSe", "space_group": "Pnma", "property": "a dopant's or impurity's charge states, levels and formation energy", "of": {"defect": "interstitial Ta"}, "series": ["Guests between the atoms in GeSe (Pnma)", "Ta between the atoms in different crystals"], "results": {"r²SCAN+rVV10": {"method": {"name": "r²SCAN+rVV10 supercell at one k-point, searched from several starting structures in PBEsol, corrected for its size, and set against HSE06's band edges", "program": "VASP 6.6.1 for the supercells and the alignment of the band edges, and our DFT code for the host's permittivities, gap in HSE06 and competing phases, with our own scripts for the search, the relaxations and the size correction", "known_error": "As it's run here, against 10 measured levels of interstitials (all in Si or Ge), this method was 0.08 eV off on average, or 7% of the gap (18% at worst), where guessing mid-gap is 27% off. Any that it didn't find in the gap (2) count as at its edge. That passed our mark. As it's run here, against 33 measured levels of 4d and 5d metals on a site (21 in Si or Ge), this method was 0.18 eV off on average, or 14% of the gap (35% at worst), and mostly too high, where guessing mid-gap is 26% off. Any that it didn't find in the gap (5) count as at its edge. That passed our mark. The tests of the method as it's run here weren't blind: the calculation, and our rules for which values count, were refined after results on those cases had been seen, though nothing was fitted to them. Formation energies were checked only for 8 interstitial 3d metals in Si, and were 0.43 eV (16%) from measured ones on average, and mostly too low.", "formation_energies": "They are VASP's, and aren't shifted to our DFT code's, since no repeat in that code gave one. Only one of the host's elements is set by our DFT code's formation energy of the host. VASP's PAW files here are lighter, and on 247 binary compounds such files' formation energies differed from our DFT code's by 2% on average, but by up to 0.6 eV an ion in oxides."}, "values": {"stable_charges": null, "transition_levels": null, "formation_energy_with_fermi_level_at_valence_band_top_eV": null, "formation_energy_with_fermi_level_in_mid_gap_eV": null}}, "HSE06": {"method": {"name": "HSE06 supercell at one k-point, with the atoms relaxed from where r²SCAN+rVV10 left them after a search in PBEsol, and corrected for its size", "program": "Our DFT code, after the semilocal runs in VASP 6.6.1, with our own scripts for the search, the relaxations and the size correction", "known_error": "As it's run here, against 9 measured levels of interstitials (all in Si or Ge), this method was 0.13 eV off on average, or 12% of the gap (28% at worst), where guessing mid-gap is 26% off. Any that it didn't find in the gap (2) count as at its edge. That missed our pass mark, since it lacked over a fifth of the levels. It gave no value for 1 more. As it's run here, against 33 measured levels of 4d and 5d metals on a site (21 in Si or Ge), this method was 0.12 eV off on average, or 10% of the gap (32% at worst), and mostly too high, where guessing mid-gap is 26% off. Any that it didn't find in the gap (6) count as at its edge. That passed our mark. The tests of the method as it's run here weren't blind: the calculation, and our rules for which values count, were refined after results on those cases had been seen, though nothing was fitted to them."}, "values": {"stable_charges": null, "transition_levels": null}}, "DD-RSH-CAM": {"method": {"name": "DD-RSH-CAM supercell at one k-point, with the atoms relaxed from where r²SCAN+rVV10 left them after a search in PBEsol, and corrected for its size", "program": "Our DFT code, after the semilocal runs in VASP 6.6.1, with our own scripts for the search, the relaxations and the size correction", "known_error": "As it's run here, against 9 measured levels of interstitials (all in Si or Ge), this method was 0.23 eV off on average, or 20% of the gap (54% at worst), and mostly too high, where guessing mid-gap is 26% off. Any that it didn't find in the gap (2) count as at its edge. That missed our pass mark, since it lacked over a fifth of the levels. It gave no value for 1 more. As it's run here, against 31 measured levels of 4d and 5d metals on a site (21 in Si or Ge), this method was 0.17 eV off on average, or 13% of the gap (32% at worst), and mostly too high, where guessing mid-gap is 25% off. Any that it didn't find in the gap (6) count as at its edge. That passed our mark. It gave no value for 2 more. The tests of the method as it's run here weren't blind: the calculation, and our rules for which values count, were refined after results on those cases had been seen, though nothing was fitted to them."}, "values": {"stable_charges": null, "transition_levels": null}}}, "explaining_quantities": {"about": "These are for the first supercell, and the charges that came out stable, except those whose energy is only an estimate. Each functional relaxes from the last one's structure, and stops once it's predicted to gain under 8 meV more (16 in r²SCAN, after its first step), so distances may be a few hundredths of an Å off its own minimum, or still the last one's. One k-point can split bonds that should be equal, by as much as 6% for a soft centre in a narrow gap, and so a splitting of that size doesn't show a real distortion. A guest's move off its site may be false too. Orbitals are Kohn–Sham ones at the supercell's one k-point, which misses the band edges, and count from that functional's own valence-band top with no correction for the cell's charge, so they aren't transition levels. The nearest atoms needn't all be bonded.", "host_band_edges_on_r²SCAN+rVV10's_structure_with_the_mean_potentials_aligned": {"r²SCAN+rVV10": {"valence_band_top_eV": 0.0, "conduction_band_bottom_eV": 1.02}, "HSE06": {"valence_band_top_eV": -0.15, "conduction_band_bottom_eV": 1.21}}, "r²SCAN+rVV10": {"moments_and_shares": "within VASP's atomic spheres", "by_charge": {"+4": {"is_settled": false, "nearest_atoms_Å": {"Se": [2.56, 2.67, 2.71], "Ge": [2.68, 2.73, 2.73]}, "largest_move_of_a_host_atom_Å": 1.18, "the_cell's_moment_μB": 1, "moment_on_the_guest_μB": 0.44, "highest_filled_orbital": {"eV": 0.25, "percent_on_the_guest": 40}, "lowest_empty_orbital": {"eV": 0.68, "percent_on_the_guest": 42}}, "+3": {"is_settled": false, "nearest_atoms_Å": {"Se": [2.54, 2.69], "Ge": [2.66, 2.85]}, "largest_move_of_a_host_atom_Å": 0.95, "the_cell's_moment_μB": 0, "highest_filled_orbital": {"eV": -0.09, "percent_on_the_guest": 22}, "lowest_empty_orbital": {"eV": 0.98, "percent_on_the_guest": 32}}, "+2": {"is_settled": false, "nearest_atoms_Å": {"Se": [2.56, 2.81], "Ge": [2.68, 2.84, 2.9]}, "largest_move_of_a_host_atom_Å": 0.84, "the_cell's_moment_μB": 1, "highest_filled_orbital": {"percent_on_the_guest": 25}, "lowest_empty_orbital": {"eV": 0.87, "percent_on_the_guest": 21}}, "+1": {"is_settled": false, "nearest_atoms_Å": {"Se": [2.58, 2.85], "Ge": [2.68, 2.75, 2.8]}, "largest_move_of_a_host_atom_Å": 0.83, "the_cell's_moment_μB": 0, "highest_filled_orbital": {"eV": 0.44, "percent_on_the_guest": 23}, "lowest_empty_orbital": {"eV": 1.06, "percent_on_the_guest": 36}}, "-1": {"is_settled": false, "nearest_atoms_Å": {"Se": [2.51, 2.92], "Ge": [2.62, 2.74, 2.92]}, "largest_move_of_a_host_atom_Å": 1.08, "the_cell's_moment_μB": 0, "highest_filled_orbital": {"percent_on_the_guest": 19}, "lowest_empty_orbital": {"eV": 1.07, "percent_on_the_guest": 21}}}}, "HSE06": {"moments_and_shares": "Hirshfeld's and Voronoi's, in our DFT code", "by_charge": {"+4": {"is_settled": false, "nearest_atoms_Å": {"Se": [2.56, 2.67, 2.7], "Ge": [2.69, 2.71, 2.72]}, "largest_move_of_a_host_atom_Å": 1.18, "the_cell's_moment_μB": 1, "moment_on_the_guest_μB": 0.57, "highest_filled_orbital": {"eV": 0.21, "percent_on_the_guest": 31}, "lowest_empty_orbital": {"eV": 1.06, "percent_on_the_guest": 27}}, "+3": {"is_settled": false, "nearest_atoms_Å": {"Se": [2.55, 2.66], "Ge": [2.68, 2.84]}, "largest_move_of_a_host_atom_Å": 0.95, "the_cell's_moment_μB": 0, "highest_filled_orbital": {"eV": -0.1, "percent_on_the_guest": 17}, "lowest_empty_orbital": {"eV": 1.36, "percent_on_the_guest": 18}}, "+1": {"is_settled": false, "nearest_atoms_Å": {"Se": [2.57, 2.82], "Ge": [2.67, 2.73, 2.8]}, "largest_move_of_a_host_atom_Å": 0.82, "the_cell's_moment_μB": 0, "highest_filled_orbital": {"eV": 0.46, "percent_on_the_guest": 17}, "lowest_empty_orbital": {"eV": 1.45, "percent_on_the_guest": 22}}, "-1": {"is_settled": false, "nearest_atoms_Å": {"Se": [2.49, 2.92], "Ge": [2.63, 2.73, 2.91]}, "largest_move_of_a_host_atom_Å": 1.08, "the_cell's_moment_μB": 0, "lowest_empty_orbital": {"eV": 1.44, "percent_on_the_guest": 13}}}}, "DD-RSH-CAM": {"moments_and_shares": "Hirshfeld's and Voronoi's, in our DFT code", "by_charge": {"+4": {"is_settled": false, "nearest_atoms_Å": {"Se": [2.56, 2.68, 2.7], "Ge": [2.7, 2.72, 2.72]}, "largest_move_of_a_host_atom_Å": 1.17, "the_cell's_moment_μB": 1, "moment_on_the_guest_μB": 0.57, "highest_filled_orbital": {"eV": 0.2, "percent_on_the_guest": 30}, "lowest_empty_orbital": {"eV": 1.02, "percent_on_the_guest": 28}}, "+3": {"is_settled": false, "nearest_atoms_Å": {"Se": [2.55, 2.67], "Ge": [2.69, 2.83]}, "largest_move_of_a_host_atom_Å": 0.94, "the_cell's_moment_μB": 0, "highest_filled_orbital": {"eV": -0.08, "percent_on_the_guest": 17}, "lowest_empty_orbital": {"eV": 1.32, "percent_on_the_guest": 16}}, "+2": {"is_settled": false, "nearest_atoms_Å": {"Se": [2.55, 2.79], "Ge": [2.68, 2.83, 2.93]}, "largest_move_of_a_host_atom_Å": 0.82, "the_cell's_moment_μB": 1, "moment_on_the_guest_μB": 0.32, "highest_filled_orbital": {"eV": 0.49, "percent_on_the_guest": 20}, "lowest_empty_orbital": {"eV": 1.2}}, "+1": {"is_settled": false, "nearest_atoms_Å": {"Se": [2.57, 2.82], "Ge": [2.68, 2.75, 2.8]}, "largest_move_of_a_host_atom_Å": 0.82, "the_cell's_moment_μB": 0, "highest_filled_orbital": {"percent_on_the_guest": 17}, "lowest_empty_orbital": {"eV": 1.42, "percent_on_the_guest": 22}}, "-1": {"is_settled": false, "nearest_atoms_Å": {"Se": [2.49, 2.91], "Ge": [2.64, 2.75, 2.9]}, "largest_move_of_a_host_atom_Å": 1.07, "the_cell's_moment_μB": 0, "highest_filled_orbital": {"eV": 0.44}, "lowest_empty_orbital": {"eV": 1.41, "percent_on_the_guest": 13}}}}}, "structure": {"host": {"relaxed_in": "r²SCAN+rVV10", "relaxed_by": "our DFT code", "cell": {"a": 10.967, "b": 3.797, "c": 4.549}, "sites": [["Ge", "4c", 0.1245, 0.25, 0.1161], ["Se", "4c", 0.3517, 0.25, 0.9891]], "starting_structure": "a measured one from the Crystallography Open Database"}, "defect_in_r²SCAN+rVV10": {"supercell_vectors_Å": [[0.0, -3.797, -9.098], [0.0, -11.391, 0.0], [-10.967, 0.0, -4.549]], "the_16_nearest_atoms_from_the_guest_by_charge_Å": {"+4, not settled": [["Se", -0.2, 0.07, -2.51], ["Se", -0.44, 0.04, 2.52], ["Se", -2.04, -1.72, -0.05], ["Ge", 1.18, -2.24, -0.86], ["Se", -2.03, 1.8, -0.01], ["Ge", 1.12, 2.28, -0.98], ["Ge", 2.6, 0.06, 0.82], ["Ge", -3.0, 0.02, 1.47], ["Ge", -2.76, 0.14, -2.88], ["Se", 3.03, 2.01, 2.29], ["Se", 3.12, -1.88, 2.3], ["Se", 3.08, -1.9, -2.51], ["Se", -0.13, -3.72, 2.34], ["Se", 3.1, 1.98, -2.49], ["Se", -0.01, -3.85, -2.23], ["Ge", 0.1, -1.93, 4.12]], "+3, not settled": [["Se", -1.25, -1.96, -0.49], ["Se", 1.32, 0.22, 2.07], ["Se", -1.19, 2.21, -0.39], ["Ge", -2.16, 0.7, 1.38], ["Se", 0.81, 0.32, -2.55], ["Ge", 1.84, -1.67, -1.39], ["Ge", 2.15, 2.28, -1.38], ["Ge", 4.0, 0.34, 0.22], ["Ge", -1.45, -3.7, 1.4], ["Se", 1.04, -3.59, 1.93], ["Ge", -2.23, 0.18, -3.67], ["Ge", 1.31, -1.84, 3.76], ["Ge", 1.22, 2.3, 3.7], ["Se", -4.53, 0.34, -0.48], ["Se", 1.02, 4.03, 1.89], ["Ge", -1.43, 4.12, 1.39]], "+2, not settled": [["Se", -1.33, -1.93, -0.57], ["Se", 1.28, 0.12, 2.09], ["Se", -1.44, 2.08, -0.36], ["Ge", -2.15, 0.51, 1.51], ["Se", 0.66, 0.16, -2.72], ["Ge", 1.72, -1.74, -1.45], ["Ge", 1.71, 1.95, -1.3], ["Ge", 3.92, 0.24, 0.11], ["Ge", -1.6, -3.65, 1.31], ["Se", 0.9, -3.66, 1.87], ["Ge", 1.15, -1.96, 3.73], ["Ge", 1.13, 2.24, 3.65], ["Ge", -2.38, 0.14, -3.75], ["Se", 0.89, 3.96, 1.82], ["Se", -1.38, 1.95, 3.88], ["Ge", -1.58, 4.06, 1.35]], "+1, not settled": [["Se", -1.41, -1.89, -0.68], ["Se", 1.26, 0.16, 2.1], ["Se", -1.47, 2.08, -0.38], ["Ge", -2.18, 0.5, 1.47], ["Ge", 1.73, 1.83, -1.1], ["Ge", 1.68, -1.7, -1.47], ["Se", 0.74, 0.22, -2.74], ["Ge", 3.89, 0.34, 0.01], ["Se", 0.88, -3.59, 1.8], ["Ge", -1.63, -3.58, 1.23], ["Ge", 1.11, -1.93, 3.71], ["Ge", 1.11, 2.3, 3.62], ["Se", 0.88, 3.99, 1.76], ["Ge", -2.39, 0.2, -3.81], ["Se", -1.4, -1.72, 3.96], ["Se", -1.4, 2.0, 3.83]], "-1, not settled": [["Se", 1.43, -0.07, 2.03], ["Se", -1.24, -2.05, -0.76], ["Se", -1.38, 1.88, -0.94], ["Ge", -1.77, 0.75, 1.79], ["Ge", 1.89, 1.73, -0.97], ["Ge", 1.74, -1.88, -1.39], ["Se", 0.91, 0.05, -2.78], ["Ge", -1.59, 3.27, 1.11], ["Ge", -1.63, -0.04, -3.61], ["Se", 0.94, 3.63, 1.62], ["Ge", 4.15, 0.12, -0.13], ["Ge", -1.52, -3.86, 0.99], ["Se", 0.98, -3.81, 1.67], ["Ge", 1.49, 2.04, 3.51], ["Ge", 1.22, -2.13, 3.62], ["Se", -0.94, 1.67, 4.12]]}}}, "notes": {"on all the methods": ["Charges from +5 to −3 were calculated, in a supercell of 48 atoms whose images lie 9.9 Å apart. There, at one mean-value k-point, away from Γ, VASP relaxed 38 defect structures with PBEsol, and then, with r²SCAN+rVV10, the best at each charge that the defect held. A relaxation stops, often at its first step in the second functional, once it is predicted to gain under 4 meV more in the first or 8 meV in the second (16 after its first step), and that gain is counted. One that runs out of steps may have up to 50 meV left. The size correction (after Kumagai and Oba) uses a static permittivity of 17 to 22 by axis.", "Only its likeliest places were calculated, so a lower one may have been missed.", "A guest that takes a host atom's site, and leaves that atom between the others, can count as this defect too, but the search often misses such forms. The values aren't compared with those of the two as separate defects, which may cost less.", "Only the nearest neighbours are listed, so longer bonds may be left out.", "Every value leaves out spin–orbit coupling, which in r²SCAN+rVV10 narrows the host's gap by 0.02 eV (2%). It is strong in the 5d shell of Ta, so any level or spin that involves that shell is less sure.", "The host was relaxed with its symmetry kept. On a coarser k-mesh that both codes took, VASP's gap with the supercell's PAW files differs from our DFT code's in HSE06 by −0.004 eV (−0.3%), and in DD-RSH-CAM by +0.037 eV (+2.8%).", "DD-RSH-CAM's share of exact exchange comes from the electronic permittivity in r²SCAN, and wasn't made self-consistent. Fitted to the screening in the random-phase approximation on r²SCAN's bands, its inverse range is 1.23 Å⁻¹.", "The search can miss a lower structure. In the quickest 59 settled defects of a random sample, twelve further random starting structures at each charge that they held lowered the least energy at some Fermi level by over 0.1 eV in 8, in r²SCAN's first supercell, and by up to 1.3 eV (26% of that gap). This record's search had no such random structures.", "These energies are the first supercell's alone, at one k-point. ", "To scale any error here, 0.1 eV is 7.4% of this crystal's gap in HSE06. The tests and other runs of ours that the methods' notes cite mostly used earlier builds of the programs."], "on r²SCAN+rVV10": ["The band edges are HSE06's, by our DFT code, 1.4 eV apart, with the top placed by VASP. Aligned by the mean electrostatic potential, HSE06's valence-band top lies 0.15 eV below r²SCAN+rVV10's, and its conduction-band bottom 0.19 eV above r²SCAN+rVV10's, whose gap is 1.02 eV with the supercell's settings. Unless it is said below, a deep level stays put while those edges move, so its depth changes by that edge's shift.", "The defect's levels aren't settled, since at a charge of −1 and −3 a rearrangement reached the far half of the cell. Started from the same rearrangement, the perfect supercell gains nothing that matters in PBEsol, so the rearrangement is the defect's own, and reaches too far for this cell.", "The study goes on without counting those runs of the defect, so none of the numbers below is settled. That leaves no calculated state at a charge of −3, though one there may be stable. It may lie far lower, so any formation energy below may be far too high, and any charge beyond those that were calculated is a guess. As the Fermi level rises through the gap, the defect's charge goes from +4 to +3, then +2, then +1, then −1. (+4/+3) lies 0.28 eV above the valence-band top and 1.08 eV below the conduction-band bottom. (+3/+2) lies 0.59 eV above the valence-band top and 0.76 eV below the conduction-band bottom. (+2/+1) lies 0.60 eV above the valence-band top and 0.75 eV below the conduction-band bottom. (+1/−1) lies 0.91 eV above the valence-band top and 0.44 eV below the conduction-band bottom. It takes more than one electron at once, but there the charge 0 lies 0.08 eV higher, so near that a negative U isn't shown.", "These energies put the crystal 12 meV per atom above its competing phases of other formulas, which is within the functional's error, so it is taken as level with them, which narrows the chemical potentials' range or fixes them.", "At a charge of +2 the defect can capture an electron from the conduction-band bottom, which frees 0.75 eV. Its luminescence isn't settled, since its levels aren't, so these numbers are only for information. The atoms then move, by 4.3 amu^½ Å in mass-weighted distance, and give 0.20 eV to phonons, so the emission peaks at 0.56 eV. Of that relaxation, 0.04 eV is the correction for the cell's size, mostly for the ions' polarisation beyond it. The motion and its forces are only those within the cell. By the forces that set off that motion, the phonons' mean energy is 14 meV, and so the Huang–Rhys factor is 14. That makes the band 0.12 eV wide at half its height in the cold, and 0.24 eV at 300 K. The two states' parabolas cross 0.40 eV up, which is the classical barrier to capture without light. Any error in HSE06's gap passes into these energies.", "At a charge of +5, +3, +1, −1 and −3 at least one starting structure didn't settle, or moved atoms too far out for this cell, and is left out. Where Ta has a partly filled d or f shell, its levels are less sure, since r²SCAN misplaces such a shell. That near the valence-band top, and at so high a charge, (+4/+3) may not lie in the gap at all, given the error of the correction for the cell's size.", "These further numbers aren't settled. States at a charge of −1 and −3 aren't counted, since a rearrangement reached the far half of the cell. If they are counted, then by r²SCAN+rVV10's own states, at +5, +4, +3, +2, +1, 0, −1, −2 and −3, (+1/−1) lies 0.61 eV above the valence-band top, and (−1/−3) lies 0.06 eV below the conduction-band bottom. The formation energy in mid-gap is then 4.00 eV, under the conditions of growth that favour the defect most.", "The chemical potentials rest on energies at 0 K in r²SCAN+rVV10, by our DFT code, of the elements, the host and any competing phases, each relaxed within its symmetry and searched for lower magnetic states in small cells. Those phases were picked from lists of known and predicted crystals by earlier calculations and learned potentials' estimates, so one may have been missed. Unmeasured cells that seem to be only the host with a little of the guest weren't counted."], "on HSE06": ["The defect's levels aren't settled, since at a charge of −1 and −3 a rearrangement reached the far half of the cell. Started from the same rearrangement, the perfect supercell gains nothing that matters in PBEsol, so the rearrangement is the defect's own, and reaches too far for this cell. The study goes on without counting those runs of the defect, so none of the numbers below is settled. That leaves no calculated state at a charge of −3, though one there may be stable. It may lie far lower, so any formation energy below may be far too high, and any charge beyond those that were calculated is a guess.", "Our DFT code then relaxed the perfect cell and twelve of the defect's structures in HSE06, on the same lattice but without dispersion forces. The perfect cell's atoms moved by up to 0.01 Å, which gained 0.01 eV, and the defect's structures were given the same moves beforehand. The valence-band top and the gap of 1.37 eV are HSE06's by our DFT code for the crystal's own cell, whose atoms were relaxed likewise, but on a k-mesh and with its symmetry kept. That widened the gap by 0.01 eV.", "At each structure's end our DFT code searched for a lower electronic state, with the net spin free. The atoms were held in that search, so it can miss a state that is lower only once they have moved. For the states that count it found none more than 0.03 eV lower.", "As the Fermi level rises through the gap, the defect's charge goes from +4 to +3, then +1, then −1. (+4/+3) lies 0.43 eV above the valence-band top and 0.93 eV below the conduction-band bottom. (+3/+1) lies 0.66 eV above the valence-band top and 0.71 eV below the conduction-band bottom. It takes more than one electron at once, but there the charge +2 lies 0.00 eV higher, so near that a negative U isn't shown. (+1/−1) lies 0.98 eV above the valence-band top and 0.39 eV below the conduction-band bottom. It takes more than one electron at once, but there the charge 0 lies 0.08 eV higher, so near that a negative U isn't shown.", "Counting from the valence-band top, the study from r²SCAN+rVV10's energies, in HSE06's gap of 1.36 eV on r²SCAN's structure, has (+4/+3) at 0.28 eV; (+3/+2) at 0.59 eV; (+2/+1) at 0.60 eV; (+1/−1) at 0.91 eV.", "The defect's own relaxation in HSE06 gained 0.03 eV at +5, 0.04 eV at +4, 0.03 eV at +3, 0.03 eV at +2, 0.03 eV at +1, 0.04 eV at 0, 0.02 eV at −1 and 0.03 eV at −2.", "At a charge of +3 the defect can capture an electron from the conduction-band bottom, which frees 0.71 eV. Its luminescence isn't settled, since its levels aren't, so these numbers are only for information. The atoms then move, by 6.5 amu^½ Å in mass-weighted distance, and give 0.16 eV to phonons, so the emission peaks at 0.54 eV. By the forces that set off that motion, the phonons' mean energy is 15 meV, and so the Huang–Rhys factor is 11. That makes the band 0.12 eV wide at half its height in the cold, and 0.22 eV at 300 K. The two states' parabolas cross 0.45 eV up, which is the classical barrier to capture without light. Any error in HSE06's gap passes into these energies. This capture is at the level (+3/+2), 0.66 eV above the valence-band top and 0.71 eV below the conduction-band bottom. That isn't among the levels above, since the state at a charge of +2 misses being stable by 0.00 eV where it comes nearest. In that state, with one unpaired electron and 52% of the atoms' spin on one Ta and one Ge, it has 4 Se at 2.43 to 2.79 Å and 3 Ge at 2.67 to 2.91 Å, and 3 Ge atoms have moved 0.7 to 0.8 Å away from it.", "At a charge of +5, +3, +1, −1 and −3 at least one starting structure didn't settle, or moved atoms too far out for this cell, and is left out. Where Ta has a partly filled d or f shell, its levels are less sure, since its starting structures and spins come from semilocal functionals, and a hybrid too can misplace such a shell.", "These further numbers aren't settled. States at a charge of −1 and −3 aren't counted, since a rearrangement reached the far half of the cell before the hybrid's own relaxation. If they are counted, then by HSE06's own states, at +5, +4, +3, +2, +1, 0, −1, −2 and −3, (+3/−1) lies 0.64 eV above the valence-band top, and (−1/−3) lies 0.04 eV below the conduction-band bottom."], "on DD-RSH-CAM": ["The defect's levels aren't settled, since at a charge of −1 and −3 a rearrangement reached the far half of the cell. Started from the same rearrangement, the perfect supercell gains nothing that matters in PBEsol, so the rearrangement is the defect's own, and reaches too far for this cell. The study goes on without counting those runs of the defect, so none of the numbers below is settled. That leaves no calculated state at a charge of −3, though one there may be stable. It may lie far lower, so any formation energy below may be far too high, and any charge beyond those that were calculated is a guess.", "Our DFT code then relaxed the perfect cell and twelve of the defect's structures in DD-RSH-CAM, on the same lattice but without dispersion forces. The perfect cell's atoms moved by up to 0.01 Å, which gained 0.00 eV, and the defect's structures were given the same moves beforehand. The valence-band top and the gap of 1.31 eV are DD-RSH-CAM's by our DFT code for the crystal's own cell, whose atoms were relaxed likewise, but on a k-mesh and with its symmetry kept. That hardly changed the gap. DD-RSH-CAM's share of exact exchange falls from 100% at short range to 8% at long range, which is the inverse of the crystal's electronic permittivity, and is half way between at 0.4 Å.", "At each structure's end our DFT code searched for a lower electronic state, with the net spin free. The atoms were held in that search, so it can miss a state that is lower only once they have moved. For the states that count it found none more than 0.03 eV lower.", "As the Fermi level rises through the gap, the defect's charge goes from +4 to +3, then +2, then +1, then −1. (+4/+3) lies 0.42 eV above the valence-band top and 0.88 eV below the conduction-band bottom. (+3/+2) lies 0.63 eV above the valence-band top and 0.67 eV below the conduction-band bottom. (+2/+1) lies 0.65 eV above the valence-band top and 0.66 eV below the conduction-band bottom. (+1/−1) lies 0.96 eV above the valence-band top and 0.35 eV below the conduction-band bottom. It takes more than one electron at once, but there the charge 0 lies 0.08 eV higher, so near that a negative U isn't shown.", "Counting from the valence-band top, the study from r²SCAN+rVV10's energies, in HSE06's gap of 1.4 eV, has (+4/+3) at 0.28 eV; (+3/+2) at 0.59 eV; (+2/+1) at 0.60 eV; (+1/−1) at 0.91 eV. That puts (+4/+3) 1.08 eV, (+3/+2) 0.76 eV, (+2/+1) 0.75 eV and (+1/−1) 0.44 eV below HSE06's conduction-band bottom.", "The defect's own relaxation in DD-RSH-CAM gained 0.02 eV at +5, 0.02 eV at +4, 0.03 eV at +3, 0.03 eV at +2, 0.03 eV at +1, 0.03 eV at 0, 0.02 eV at −1 and 0.02 eV at −2.", "At a charge of +2 the defect can capture an electron from the conduction-band bottom, which frees 0.66 eV. Its luminescence isn't settled, since its levels aren't, so these numbers are only for information. The atoms then move, by 4.3 amu^½ Å in mass-weighted distance, and give 0.19 eV to phonons, so the emission peaks at 0.47 eV. Of that relaxation, 0.04 eV is the correction for the cell's size, mostly for the ions' polarisation beyond it. The motion and its forces are only those within the cell. By the forces that set off that motion, the phonons' mean energy is 13 meV, and so the Huang–Rhys factor is 14. That makes the band 0.12 eV wide at half its height in the cold, and 0.23 eV at 300 K. The two states' parabolas cross 0.30 eV up, which is the classical barrier to capture without light. Any error in DD-RSH-CAM's gap passes into these energies.", "At a charge of +5, +3, +1, −1 and −3 at least one starting structure didn't settle, or moved atoms too far out for this cell, and is left out. Where Ta has a partly filled d or f shell, its levels are less sure, since its starting structures and spins come from semilocal functionals, and a hybrid too can misplace such a shell.", "These further numbers aren't settled. States at a charge of −1 and −3 aren't counted, since a rearrangement reached the far half of the cell before the hybrid's own relaxation. If they are counted, then by DD-RSH-CAM's own states, at +5, +4, +3, +2, +1, 0, −1, −2 and −3, (+2/−1) lies 0.64 eV above the valence-band top, and the uncounted state at a charge of −3 misses being stable by 0.02 eV."]}, "run_times": ["HSE06 single point, with a search for lower states, in our DFT code, 2 runs (48 to 49 atoms): 141 to 811 s each on 8 vCPUs (AMD EPYC, Intel Xeon).", "HSE06 relaxation, with a search for lower states, in our DFT code, 13 runs (48 to 49 atoms): 84 to 1,760 s each on 8 vCPUs (AMD EPYC, Intel Xeon).", "HSE06 band edges of the host in our DFT code (8 atoms): 8 s on 16 vCPUs (AMD EPYC).", "HSE06 relaxation of the host's own cell in our DFT code (8 atoms): 38 s on 8 vCPUs (Intel Xeon).", "HSE06 band edges of the host in our DFT code (8 atoms): 20 s on 8 vCPUs (AMD EPYC).", "DD-RSH-CAM single point, with a search for lower states, in our DFT code, 2 runs (48 to 49 atoms): 107 to 209 s each on 8 vCPUs (AMD EPYC).", "DD-RSH-CAM relaxation, with a search for lower states, in our DFT code, 13 runs (48 to 49 atoms): 121 to 2,516 s each on 8 vCPUs (AMD EPYC, Intel Xeon).", "DD-RSH-CAM band edges of the host in our DFT code (8 atoms): 10 s on 16 vCPUs (AMD EPYC).", "DD-RSH-CAM relaxation of the host's own cell in our DFT code (8 atoms): 96 s on 8 vCPUs (Intel Xeon).", "DD-RSH-CAM band edges of the host in our DFT code (8 atoms): 53 s on 8 vCPUs (Intel Xeon)."]}